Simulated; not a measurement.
{"formula": "Ag2TcF6", "space_group": "P4_2/mnm", "property": "magnetic ground state among collinear orders", "method": {"name": "r²SCAN", "program": "dft", "known_error": "On insulators without a U in our tests, it told rightly whether a magnet has a net moment or is an antiferromagnet in 124 of 135, missed measured ordered moments by 0.4 μB on average, and gave an order to 9 of 22 that really have none. Its competing phases and elements may have used any of our builds. Put on one zero, their energies agreed within 0.13 meV per atom in nine of ten, but about one magnetic run in fifty ended in another state."}, "notes": ["The moments are spins alone, and a site's is that within a sphere whose radius is about 0.4 of its atom's shortest bond. That holds only a third to three quarters of a 4d or 5d ion's spin.", "A label such as F1 counts that element's sites, in the structure's order."], "caution": "Some of these results are doubtful; see the notes after them.", "values": {"magnetic_order": "ferromagnetic", "kind_of_order_is_decided_in_this_method": false, "net_moment_μB_per_formula_unit": 3.0, "magnetisation_T": 0.24, "site_moments_μB": {"Tc": 1.73, "F1": 0.07, "F2": 0.06}, "list_of_orders": [{"order": "parallel spins", "energy_meV_per_magnetic_atom": 0}, {"order": "spins opposed in none of the Tc–Tc pairs at 5.22 Å and half at 6.43 Å", "energy_meV_per_magnetic_atom": 0.1}, {"order": "spins opposed in none of the Tc–Tc pairs at 5.22 Å and all at 6.43 Å", "energy_meV_per_magnetic_atom": 0.2}, {"order": "spins opposed in half of the Tc–Tc pairs at 5.22 Å and half at 6.43 Å", "energy_meV_per_magnetic_atom": 0.4}, {"order": "spins opposed in all of the Tc–Tc pairs at 5.22 Å and half at 6.43 Å", "energy_meV_per_magnetic_atom": 1.0}]}, "structure": {"cell": {"a": 5.224, "c": 10.52}, "sites": [["Ag", "4e", 0, 0, 0.3385], ["Tc", "2a", 0, 0, 0], ["F", "4f", 0.263, 0.263, 0], ["F", "8j", 0.3209, 0.3209, 0.3639]], "relaxed_in": "r²SCAN", "starting_structure": "a calculated one from the Open Quantum Materials Database"}, "ground_state": {"method": "r²SCAN", "program": "dft", "energy_above_hull_meV_per_atom": 0}, "notes_on_the_results": {"notes": ["By their coarse meshes of k-points, the list's energies can be several meV off.", "The magnetic order is undecided, since the lowest states are too close to rank with confidence. One of them has opposed spins and no net moment, and the values are for another.", "This is the lowest state found from six collinear starts. The list's distances and energies, per Tc, are from rougher runs with fewer k-points, on the structure relaxed from parallel spins. With the full k-points, and relaxed only where that promised a gain, the best other state of short period (spins opposed in none of the pairs at 5.22 Å and all at 6.43 Å) lies 0.2 meV per Tc higher. An order that turns over less often, as with two layers up and two down, or unevenly, as with one spin in four, lies closer to parallel spins, at +0.1 meV per Tc with the full k-points, but isn't counted as the best other state. The gap depends on the order: in r²SCAN and on the same k-points, another state, with opposed spins and no net moment, has a gap that is 0.14 eV wider. In the rougher runs, an opposed order at +0.2 meV per Tc has a gap in r²SCAN that is 0.22 eV wider than parallel spins'. The list leaves out the state without moments, which lies at +2093.", "Without a U, the gap in r²SCAN of a compound with moments on an open d shell can be several times too narrow."]}}